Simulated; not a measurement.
{"material": "Ni(111) on IrO₂(110) (rutile structure)", "family": "metal films on ceramics with which they would react", "design": {"metal": "Ni(111)", "substrate": "IrO2(110)"}, "interface": "Ni(111) on IrO₂(110) (rutile structure)", "metal_structure": "fcc", "model": "A clean film on a clean face, at 0 K. It is strained to a common cell with at least six of its atoms to a layer, and never to a smaller one or a multiple of that, even where the two lattices match, so it usually meets the face at many different sites. The work of adhesion is the work to part them, or twice the metal's surface energy if that is less. The contact angle follows from it by the Young–Dupré equation.", "method": "r²SCAN+rVV10 with PAW at 450 eV, in the DFT code. The learned potential PET-MAD searched for the face's reconstruction and the film's placing, and DFT relaxed the lowest that it found, with the ceramic's lower half held and the film's outer layers rigid. There is no dipole correction. Each material's crystal and surface energy, and an insulator's band edges, were calculated once beforehand, and aren't among this design's timed runs.", "check_against_measurements": {"summary": "This method failed its check. On 45 pairs that would react, changes in the work of adhesion were 1.3 J/m² from those of liquid drops, mostly read at second hand, where 0.45 was allowed and predicting none gives 0.94. Under half of the large changes had the right sign. The drops' works were divided by 0.78, for temperature. A real drop lies on the products of its reaction, while this film lies on the unreacted crystal. The angle was not scored, and the height and any barrier are unchecked.", "properties": {}}, "warnings": ["The pair was screened for reactions by a potential with no spin, which can miss this metal's."], "caution": "Some of these results are doubtful; see the notes after them.", "work_of_adhesion_J_per_m2": 2.78, "work_to_part_J_per_m2": 2.78, "work_to_part_before_sides_relax_J_per_m2": 3.49, "work_to_part_by_PET_MAD_J_per_m2": 2.3, "contact_angle_degrees": 83, "metal_surface_energy_J_per_m2": 2.47, "ceramic_surface_energy_mean_of_both_faces_J_per_m2": 2.08, "first_layer_above_highest_ceramic_atom_angstrom": 1.36, "first_layer_to_nearest_ceramic_atom": {"Ni–O": {"least_angstrom": 1.83, "mean_angstrom": 2.16}, "Ni–Ir": {"least_angstrom": 2.55, "mean_angstrom": 2.83}}, "in_the_top_angstrom_of_a_cell_of_the_bare_face": "1 O", "area_angstrom2": 79.9, "film_principal_strains": [0.0311, -0.0066], "angle_as_laid_between_film_shortest_in_plane_bond_and_face_shortest_repeat_degrees": 0.0, "k_mesh": [3, 3, 1], "crystals": ["IrO₂ is indexed in P42/mnm, with a = 4.473 Å, c = 3.159 Å, as DFT relaxed it. It started from the Crystallography Open Database's entry 2101854, which PET-MAD relaxed first."], "structure_relaxed_by_PET_MAD": {"cell_angstrom": [[-6.326, 6.318, 0.0], [-6.326, -6.318, 0.0], [0.0, 0.0, 27.061]], "elements": ["O", "O", "O", "O", "O", "O", "O", "O", "O", "O", "O", "O", "Ir", "Ir", "Ir", "Ir", "Ir", "Ir", "Ir", "Ir", "O", "O", "O", "O", "O", "O", "O", "O", "O", "O", "O", "O", "O", "O", "O", "O", "Ir", "Ir", "Ir", "Ir", "Ir", "Ir", "Ir", "Ir", "O", "O", "O", "O", "O", "O", "O", "O", "O", "O", "O", "O", "O", "O", "O", "O", "Ir", "Ir", "Ir", "Ir", "Ir", "Ir", "Ir", "Ir", "O", "O", "O", "O", "Ni", "Ni", "Ni", "Ni", "Ni", "Ni", "Ni", "Ni", "Ni", "Ni", "Ni", "Ni", "Ni", "Ni", "Ni", "Ni", "Ni", "Ni", "Ni", "Ni", "Ni", "Ni", "Ni", "Ni", "Ni", "Ni", "Ni", "Ni", "Ni", "Ni", "Ni", "Ni", "Ni", "Ni", "Ni", "Ni", "Ni", "Ni", "Ni", "Ni", "Ni", "Ni", "Ni", "Ni", "Ni", "Ni", "Ni", "Ni", "Ni", "Ni", "Ni", "Ni", "Ni", "Ni", "Ni", "Ni", "Ni", "Ni", "Ni", "Ni"], "positions_angstrom": [[-9.486, -3.158, 5.5], [-3.16, 0.001, 5.5], [-9.486, 0.001, 5.5], [-9.486, 3.16, 5.5], [-5.11, 4.739, 6.649], [-5.11, 1.58, 6.649], [-5.11, -4.738, 6.649], [-5.11, -1.579, 6.649], [-7.527, -1.579, 6.635], [-7.527, -4.738, 6.635], [-7.527, 1.58, 6.635], [-7.527, 4.739, 6.635], [-6.318, -3.158, 6.73], [-12.644, 0.001, 6.73], [-6.318, 0.001, 6.73], [-6.318, 3.16, 6.73], [-9.482, -1.579, 6.664], [-3.156, 1.58, 6.664], [-9.482, 1.58, 6.664], [-3.156, -1.579, 6.664], [-9.482, -3.159, 7.898], [-3.156, 0.0, 7.898], [-9.482, 0.0, 7.898], [-9.482, 3.159, 7.898], [-6.364, -3.159, 8.64], [-0.038, -0.0, 8.64], [-6.364, -0.0, 8.64], [-6.364, 3.159, 8.64], [-8.279, -1.58, 9.856], [-1.953, 1.58, 9.856], [-8.279, 1.58, 9.856], [-1.953, -1.58, 9.856], [-10.699, -1.58, 9.856], [-4.373, 1.58, 9.856], [-10.699, 1.58, 9.856], [-4.373, -1.58, 9.856], [-3.163, 3.159, 9.856], [-3.163, 0.0, 9.856], [-9.489, -0.0, 9.856], [-3.163, -3.159, 9.856], [-6.326, -1.58, 9.856], [-6.326, -4.739, 9.856], [-6.326, 1.58, 9.856], [-6.326, 4.739, 9.856], [-6.259, -3.159, 11.111], [-12.586, 0.001, 11.11], [-6.251, 0.001, 11.099], [-6.251, 3.159, 11.099], [-3.275, 3.156, 11.798], [-3.276, -0.0, 11.796], [-9.622, -0.002, 11.792], [-3.294, -3.161, 11.79], [-5.148, 4.691, 13.427], [-5.128, 1.576, 13.384], [-5.143, -4.739, 13.311], [-5.146, -1.539, 13.426], [-7.56, -1.573, 12.841], [-7.524, -4.742, 12.944], [-7.587, 1.575, 12.793], [-7.557, 4.726, 12.842], [-6.369, -3.144, 13.167], [-0.04, -0.019, 13.169], [-6.403, 0.018, 13.118], [-6.402, 3.135, 13.117], [-9.498, -1.578, 12.994], [-3.128, 1.578, 13.005], [-9.522, 1.578, 12.979], [-3.17, -1.585, 12.989], [-2.891, 3.19, 14.223], [-2.89, -0.039, 14.222], [-9.262, 0.008, 14.267], [-2.931, -3.166, 14.257], [-5.669, 1.566, 15.227], [-3.689, 0.293, 15.814], [-7.792, 5.538, 15.468], [-5.664, 4.219, 15.307], [-7.734, 0.197, 15.443], [-5.661, -1.094, 15.302], [-3.611, -2.295, 15.773], [-7.74, 2.931, 15.44], [-9.932, -0.914, 15.77], [-7.79, -2.417, 15.465], [-5.704, -3.55, 15.592], [-9.915, 1.549, 15.76], [-3.686, 2.83, 15.812], [-7.771, -4.759, 15.746], [-12.032, 0.347, 15.599], [-6.293, 2.822, 17.387], [-4.263, 1.56, 17.656], [-2.128, 0.271, 17.643], [-6.357, 5.329, 17.515], [-8.372, 1.557, 17.564], [-6.288, 0.293, 17.391], [-4.26, -1.024, 17.637], [-8.403, 4.073, 17.584], [-10.572, 0.312, 17.663], [-8.4, -0.959, 17.583], [-6.352, -2.216, 17.508], [-10.571, 2.795, 17.66], [-10.588, -2.18, 17.637], [-8.452, -3.474, 17.643], [-6.344, -4.761, 17.63], [-6.996, 4.083, 19.56], [-4.888, 2.819, 19.56], [-2.779, 1.555, 19.56], [-0.67, 0.292, 19.56], [-9.105, 2.819, 19.56], [-6.996, 1.555, 19.56], [-4.888, 0.292, 19.56], [-2.779, -0.972, 19.56], [-11.214, 1.555, 19.56], [-9.105, 0.292, 19.56], [-6.996, -0.972, 19.56], [-4.888, -2.236, 19.56], [-11.214, -0.972, 19.56], [-9.105, -2.236, 19.56], [-6.996, -3.499, 19.56], [-5.591, 1.555, 21.561], [-3.482, 0.292, 21.561], [-7.699, 5.346, 21.561], [-5.591, 4.083, 21.561], [-7.699, 0.292, 21.561], [-5.591, -0.972, 21.561], [-3.482, -2.236, 21.561], [-7.699, 2.819, 21.561], [-9.808, -0.972, 21.561], [-7.699, -2.236, 21.561], [-5.591, -3.499, 21.561], [-9.808, 1.555, 21.561], [-3.482, 2.819, 21.561], [-7.699, -4.763, 21.561], [-11.917, 0.292, 21.561]]}, "structure_relaxed_by_DFT": {"cell_angstrom": [[-6.326, 6.318, 0.0], [-6.326, -6.318, 0.0], [0.0, 0.0, 27.061]], "elements": ["O", "O", "O", "O", "O", "O", "O", "O", "O", "O", "O", "O", "Ir", "Ir", "Ir", "Ir", "Ir", "Ir", "Ir", "Ir", "O", "O", "O", "O", "O", "O", "O", "O", "O", "O", "O", "O", "O", "O", "O", "O", "Ir", "Ir", "Ir", "Ir", "Ir", "Ir", "Ir", "Ir", "O", "O", "O", "O", "O", "O", "O", "O", "O", "O", "O", "O", "O", "O", "O", "O", "Ir", "Ir", "Ir", "Ir", "Ir", "Ir", "Ir", "Ir", "O", "O", "O", "O", "Ni", "Ni", "Ni", "Ni", "Ni", "Ni", "Ni", "Ni", "Ni", "Ni", "Ni", "Ni", "Ni", "Ni", "Ni", "Ni", "Ni", "Ni", "Ni", "Ni", "Ni", "Ni", "Ni", "Ni", "Ni", "Ni", "Ni", "Ni", "Ni", "Ni", "Ni", "Ni", "Ni", "Ni", "Ni", "Ni", "Ni", "Ni", "Ni", "Ni", "Ni", "Ni", "Ni", "Ni", "Ni", "Ni", "Ni", "Ni", "Ni", "Ni", "Ni", "Ni", "Ni", "Ni", "Ni", "Ni", "Ni", "Ni", "Ni", "Ni"], "positions_angstrom": [[-9.486, -3.158, 5.5], [-3.16, 0.001, 5.5], [-9.486, 0.001, 5.5], [-9.486, 3.16, 5.5], [-5.11, 4.739, 6.649], [-5.11, 1.58, 6.649], [-5.11, -4.738, 6.649], [-5.11, -1.579, 6.649], [-7.527, -1.579, 6.635], [-7.527, -4.738, 6.635], [-7.527, 1.58, 6.635], [-7.527, 4.739, 6.635], [-6.318, -3.158, 6.73], [-12.644, 0.001, 6.73], [-6.318, 0.001, 6.73], [-6.318, 3.16, 6.73], [-9.482, -1.579, 6.664], [-3.156, 1.58, 6.664], [-9.482, 1.58, 6.664], [-3.156, -1.579, 6.664], [-9.482, -3.159, 7.898], [-3.156, 0.0, 7.898], [-9.482, 0.0, 7.898], [-9.482, 3.159, 7.898], [-6.364, -3.159, 8.64], [-0.038, -0.0, 8.64], [-6.364, -0.0, 8.64], [-6.364, 3.159, 8.64], [-8.279, -1.58, 9.856], [-1.953, 1.58, 9.856], [-8.279, 1.58, 9.856], [-1.953, -1.58, 9.856], [-10.699, -1.58, 9.856], [-4.373, 1.58, 9.856], [-10.699, 1.58, 9.856], [-4.373, -1.58, 9.856], [-3.163, 3.159, 9.856], [-3.163, 0.0, 9.856], [-9.489, 0.0, 9.856], [-3.163, -3.159, 9.856], [-6.326, -1.58, 9.856], [-6.326, -4.739, 9.856], [-6.326, 1.58, 9.856], [-6.326, 4.739, 9.856], [-6.281, -3.156, 11.087], [-12.607, -0.004, 11.087], [-6.265, -0.001, 11.083], [-6.266, 3.159, 11.083], [-3.263, 3.153, 11.796], [-3.263, 0.004, 11.796], [-9.601, -0.003, 11.788], [-3.274, -3.158, 11.787], [-5.103, 4.694, 13.403], [-5.098, 1.578, 13.348], [-5.104, -4.74, 13.151], [-5.103, -1.537, 13.405], [-7.513, -1.582, 12.898], [-7.494, -4.74, 12.97], [-7.553, 1.578, 12.836], [-7.513, 4.74, 12.899], [-6.317, -3.15, 13.166], [0.009, -0.011, 13.165], [-6.355, 0.015, 13.118], [-6.356, 3.142, 13.118], [-9.456, -1.585, 12.981], [-3.094, 1.578, 12.994], [-9.49, 1.578, 12.964], [-3.129, -1.577, 12.981], [-2.864, 3.19, 14.205], [-2.864, -0.033, 14.205], [-9.236, 0.006, 14.235], [-2.91, -3.168, 14.234], [-5.662, 1.573, 15.288], [-3.671, 0.298, 15.816], [-7.794, 5.501, 15.546], [-5.652, 4.21, 15.377], [-7.72, 0.226, 15.478], [-5.652, -1.063, 15.376], [-3.616, -2.292, 15.768], [-7.72, 2.922, 15.478], [-9.943, -0.881, 15.766], [-7.792, -2.355, 15.544], [-5.714, -3.513, 15.621], [-9.951, 1.574, 15.74], [-3.671, 2.848, 15.815], [-7.764, -4.746, 15.705], [-12.041, 0.342, 15.618], [-6.305, 2.84, 17.461], [-4.255, 1.572, 17.68], [-2.12, 0.3, 17.654], [-6.341, 5.35, 17.546], [-8.393, 1.572, 17.574], [-6.306, 0.304, 17.459], [-4.242, -0.988, 17.659], [-8.411, 4.091, 17.602], [-10.561, 0.321, 17.673], [-8.411, -0.948, 17.601], [-6.341, -2.207, 17.552], [-10.561, 2.823, 17.674], [-10.567, -2.186, 17.659], [-8.446, -3.474, 17.653], [-6.34, -4.747, 17.633], [-7.0, 4.098, 19.593], [-4.891, 2.835, 19.593], [-2.782, 1.571, 19.593], [-0.674, 0.308, 19.593], [-9.108, 2.835, 19.593], [-7.0, 1.571, 19.593], [-4.891, 0.308, 19.593], [-2.782, -0.956, 19.593], [-11.217, 1.571, 19.593], [-9.108, 0.308, 19.593], [-7.0, -0.956, 19.593], [-4.891, -2.22, 19.593], [-11.217, -0.956, 19.593], [-9.108, -2.22, 19.593], [-7.0, -3.483, 19.593], [-5.594, 1.571, 21.594], [-3.485, 0.308, 21.594], [-7.702, 5.362, 21.594], [-5.594, 4.098, 21.594], [-7.702, 0.308, 21.594], [-5.594, -0.956, 21.594], [-3.485, -2.22, 21.594], [-7.702, 2.835, 21.594], [-9.811, -0.956, 21.594], [-7.702, -2.22, 21.594], [-5.594, -3.483, 21.594], [-9.811, 1.571, 21.594], [-3.485, 2.835, 21.594], [-7.702, -4.747, 21.594], [-11.92, 0.308, 21.594]]}, "notes_on_the_results": {"known_limit": "There is no Hubbard U, and no spin unless the metal is a magnet, so the oxide's metal ions at the cut face may be poorly described. ", "warnings": ["By PET-MAD's energies of known phases, these two would react, by 0.07 eV an atom. This is their contact before any new phase has grown."]}, "run_times": ["search of a film's placings with PET-MAD (132 atoms): 168 s on 16 vCPUs (AMD EPYC).", "r²SCAN+rVV10 relaxation of a slab (132 atoms): 1,480 s on 60 vCPUs (AMD EPYC).", "r²SCAN+rVV10 relaxation of a slab, 4 runs (60 to 72 atoms): 26 to 653 s each on 16 vCPUs (AMD EPYC)."]}